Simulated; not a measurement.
{"series": "the O 1s line of O that is bonded to two Si at an interface, from that of the orthorhombic Hf₀.₅Zr₀.₅O₂ there, by the stack", "what_changes": "the stack, and the atom's own place and strain", "about": "These values are gathered from the members' own records, and the series may have further members that aren't given here. A pair of members is compared in the methods that have both. The methods disagree on it if two put it in opposite orders, each by more than any stated margin, and it's otherwise too close to tell if one is within that margin. Signs are counted likewise. A percentage is null where the mean size is within the margin. Agreement between methods doesn't show that they're right.", "quantities": [{"quantity": "its shift, in eV", "methods_and_checks": ["XPS binding energies by ΔSCF in VASP 6.6.1, with plane waves to 420 eV and PAW potentials, in the screened hybrid HSE06, the meta-GGA r²SCAN and the GGA PBEsol, each self-consistent. A binding energy is the total energy with one core electron taken from one atom, less the ground state's, with the atoms held. The valence electrons relax about the hole. The hole is spherical and has no spin, and the other core electrons are frozen, so there are no multiplets, spin–orbit splittings, satellites or widths. The structures were relaxed beforehand in our DFT code's HSE06. The runs have the one k-point (¼, ¼, ¼). The electron leaves the cell, and the hole's periodic images are removed by this study's own solution of Komsa and Pasquarello's model, with the layers' calculated optical permittivities. That leaves a lone hole at its nearest interface, with the thick layer on each side going on for ever, and with any layer of under 8.5 Å between them as it is. No layer has free carriers. Each binding energy is calculated as a difference from the same line in a gas, and put on an absolute scale by the measured O 1s at 539.9 eV in H₂O (as given in Huang, J. Chem. Theory Comput., 20, 7990, 2024). A shift uses no measured value. The valence edge of orthorhombic Hf₀.₅Zr₀.₅O₂ is its bulk's, at the layer's middle in the clean stack, in each functional's own bands, and a crystal's includes spin–orbit coupling. Its distance from this cell's last filled level is our DFT code's, with r²SCAN's for PBEsol. A measurement from the Fermi level is higher by that level's height over the edge. Against measurements, this study's HSE06 values (r²SCAN's at metals) were off on average by 0.32 eV (28.4%) in 55 shifts of atoms at interfaces or defects (with the right sign in 50 of the 51 of 0.3 eV or more), 0.33 eV (12.1%) in 16 shifts between layers (with the right sign in 16 of the 16 of 0.3 eV or more) and 0.42 eV (42% of a typical shift of 1 eV) in 38 lines counted from another element's or from a metal's Fermi level. Our marks are 25% with nine right signs in ten for each of the first two groups, and 0.5 eV for the third. By those, the first misses. Without GeO₂'s values, whose miss led us to change Ge's PAW file, the first group was 0.29 eV (26.6%) off, and the first misses. 49 more measured values have no calculated one. A measured peak's assignment to a bonding is itself often inferred, and some were measured on another shell, as Ga's and Ge's 3d. Of the shifts in the first two groups, O's 12 were 0.50 eV (32.1%) off. As a test of the frozen core, HSE06's shifts between gas molecules were set against all-electron ΔSCF in PySCF: O 1s was, on average over 15 shifts, 0.02 eV (1%) off. Each value is one atom's, in one small model, and atoms of one bonding differ by a few tenths of an eV in a glass. The core is frozen but for the hole."], "members": [{"member": "O239 in a stack of orthorhombic Hf₀.₅Zr₀.₅O₂(100) on amorphous SiO₂, 1.6 Å into the amorphous SiO₂ from interface 1", "HSE06": 1.56, "r²SCAN": 1.61, "PBEsol": 1.48}, {"member": "O257 in a stack of orthorhombic Hf₀.₅Zr₀.₅O₂(100) on amorphous SiO₂, 2.0 Å into the amorphous SiO₂ from interface 2", "HSE06": 1.05, "r²SCAN": 1.14, "PBEsol": 1.07}], "agreement": {"margin": 0.1, "all methods": {"on_each_member's_sign": {"agree": 2, "disagree": 0}, "on_each_pair's_order": {"agree": 1, "disagree": 0}}, "r²SCAN against HSE06": {"on_each_member's_sign": {"agree": 2, "disagree": 0}, "on_each_pair's_order": {"agree": 1, "disagree": 0}, "mean_difference": 0.07, "mean_absolute_difference_as_percent_of_the_mean_size": 5.4, "mean_absolute_difference_in_changes_between_members_as_percent_of_their_mean_size": 7.8}, "PBEsol against HSE06": {"on_each_member's_sign": {"agree": 2, "disagree": 0}, "on_each_pair's_order": {"agree": 1, "disagree": 0}, "mean_difference": -0.03, "mean_absolute_difference_as_percent_of_the_mean_size": 3.8, "mean_absolute_difference_in_changes_between_members_as_percent_of_their_mean_size": 19.6}}}]}